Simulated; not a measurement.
{"formula": "Nb2Fe5GeB2", "space_group": "P4/mbm", "property": "plasma frequency and Fermi velocity", "method": {"name": "r²SCAN", "program": "The DFT code and BoltzTraP2 26.3.1", "known_error": "In our tests on 28 metals, its plasma frequencies missed the measured ones by 13% in the median and were mostly too high, most of all in the magnets Fe and FeSn, at 1.7 and 2.6 times the measured."}, "notes": ["BoltzTraP2 interpolated the bands from 175 irreducible k-points. The sums over the Fermi surface are at 300 K, without spin–orbit coupling, averaged over magnetic domains. The plasma frequency is Drude's, unscreened. All electrons are taken to have one mean free path λ, which isn't calculated. Correlations that make electrons heavier are left out.", "These are the figures of the magnetic order that is given, and can change much with that order.", "The remaining notes are on the crystal's structure and ground state.", "r²SCAN puts the magnetic metals Cr, Fe and Co too low in energy beside many of their compounds, so one that has been made can seem unstable, most of all where that element is among its competing phases.", "r²SCAN can give a metal moments that are too large, or that the real one lacks, and can choose the wrong order."], "caution": "The crystal's structure or ground state is in some doubt; see the notes after the results.", "values": {"plasma_frequency_eV": 1.96, "rms_fermi_velocity_1e5_m_per_s": 2.0, "resistivity_times_mean_free_path_1e-16_ohm_m2": 27.9, "lowest_plasma_frequency_eV": 1.42, "highest_plasma_frequency_eV": 2.74, "resistivity_times_mean_free_path_along_best_axis_1e-16_ohm_m2": 14.5, "resistivity_times_mean_free_path_along_worst_axis_1e-16_ohm_m2": 51.3, "spin_polarisation_of_current_percent": 1}, "structure": {"cell": {"a": 8.597, "c": 2.991}, "sites": [["Nb", "4g", 0.1762, 0.6762, 0], ["Fe", "2c", 0, 0.5, 0.5], ["Fe", "8j", 0.0666, 0.2181, 0.5], ["Ge", "2a", 0, 0, 0], ["B", "4g", 0.38, 0.88, 0]], "relaxed_in": "r²SCAN", "starting_structure": "a calculated one from the Alexandria database"}, "ground_state": {"method": "r²SCAN", "program": "dft", "energy_above_hull_meV_per_atom": 155, "magnetic_order": "ferrimagnetic", "kind_of_order_is_decided_in_this_method": false}, "notes_on_the_results": {"notes": ["The plasma frequency is 1.42 eV in the ab plane and 2.74 along c, with a root mean square of 1.96.", "The resistivity times λ is 51.3 × 10⁻¹⁶ Ω m² in the ab plane and 14.5 along c, with a harmonic mean of 27.9.", "The mean plasma frequency is 1.39 eV for the majority spin and 1.38 eV for the minority spin, which add in squares. In these sums the two spins have 0.19 and 0.21 states per eV and atom, with root-mean-square velocities of 2.06 and 1.95 × 10⁵ m/s. With one relaxation time, the current's spin polarisation is 1%, in favour of the majority spin.", "The remaining notes are on the crystal's structure and ground state.", "The magnetic order is undecided, since the lowest states are too close to rank with confidence.", "In its magnetic order, a distortion strains the crystal by up to 0.3%, which is averaged out in the structure that is given."]}, "run_times": {"this_property": ["r²SCAN single point with band energies, 3 runs (20 atoms, 384 k-points, spin-polarised): from 24 s (bands at 74 k-points) to 54 s (bands at 320 k-points) on 16 vCPUs (AMD EPYC), summing to 2.0 min.", "BoltzTraP2, band interpolation and Boltzmann transport, 2 runs (20 atoms): 6 s (21 bands, 175 irreducible k-points) and 7 s (20 bands, 74 irreducible k-points) on 4 vCPUs (AMD EPYC).", "Together these used 32 vCPU-minutes."]}}